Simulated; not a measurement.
{"formula": "C13H10CdCl2N6", "space_group": "P-1", "property": "Bader charges", "method": {"name": "r²SCAN+rVV10, with Bader's analysis of the density", "program": "our DFT code", "known_error": "In our tests on over 100 crystals, our DFT code's and VASP's mean charges of an element differed by 0.01 e in the median, and by about 0.3 e at most, in perchlorates, where our DFT code's match a calculation with all the electrons."}, "notes": ["Sites are numbered by element in the order of the structure's list, and are given only where an element's atoms differ by 0.05 e or more.", "A Bader charge is not an oxidation state: in a salt it's usually smaller, and in an alloy it also counts how the atoms share the space.", "Our own script averages the atoms' charges, and gives any maximum of the density on a bond between two like atoms of a non-metal or metalloid to those atoms.", "The remaining notes are on the crystal's structure and ground state.", "In a crystal of molecules, the gap in r²SCAN+rVV10 was typically 35 to 45% narrower than by G₀W₀ in our tests."], "values": {"mean_charges_e": {"Cd": 1.21, "C": 0.48, "N": -1.31, "H": 0.18, "Cl": -0.69}, "charges_of_unlike_sites_e": {"C1": 1.24, "C2": 0.56, "C3": 1.66, "C4": 1.23, "C5": 0.53, "C6": -0.02, "C7": 0.56, "C8": -0.02, "C9": 0.0, "C10": -0.02, "C11": -0.01, "C12": 0.57, "C13": -0.02, "N1": -1.28, "N2": -1.32, "N3": -1.36, "N4": -1.26, "N5": -1.33, "N6": -1.32, "H1": 0.08, "H2": 0.49, "H3": 0.08, "H4": 0.11, "H5": 0.49, "H6": 0.12, "H7": 0.11, "H8": 0.1, "H9": 0.08, "H10": 0.11}, "mean_basin_volumes_Å3": {"Cd": 18.4, "C": 9.4, "N": 14.9, "H": 5.7, "Cl": 35.5}}, "structure": {"cell": {"a": 8.69, "b": 9.081, "c": 10.26, "alpha": 83.24, "beta": 63.96, "gamma": 81.99}, "sites": [["Cd", "2i", 0.2131, 0.3897, 0.2879], ["C", "2i", 0.0669, 0.4551, 0.8167], ["C", "2i", 0.0908, 0.8344, 0.6573], ["C", "2i", 0.0936, 0.2197, 0.9064], ["C", "2i", 0.1021, 0.7136, 0.1847], ["C", "2i", 0.1214, 0.6075, 0.7735], ["C", "2i", 0.2149, 0.8894, 0.6843], ["C", "2i", 0.2273, 0.7454, 0.2371], ["C", "2i", 0.2476, 0.6527, 0.8043], ["C", "2i", 0.2647, 0.8893, 0.2358], ["C", "2i", 0.2934, 0.797, 0.7599], ["C", "2i", 0.3785, 0.9116, 0.2914], ["C", "2i", 0.4084, 0.6489, 0.3425], ["C", "2i", 0.453, 0.7893, 0.3449], ["N", "2i", 0.0315, 0.8214, 0.1236], ["N", "2i", 0.0432, 0.6976, 0.7021], ["N", "2i", 0.0637, 0.573, 0.2087], ["N", "2i", 0.1509, 0.3567, 0.8726], ["N", "2i", 0.1695, 0.1198, 0.9702], ["N", "2i", 0.2977, 0.6272, 0.2911], ["H", "2i", 0.0272, 0.9022, 0.5972], ["H", "2i", 0.1263, 0.0178, 1.0093], ["H", "2i", 0.205, 0.982, 0.1927], ["H", "2i", 0.2474, 1.0021, 0.6453], ["H", "2i", 0.2588, 0.1553, 0.9957], ["H", "2i", 0.3061, 0.5764, 0.8631], ["H", "2i", 0.3891, 0.8344, 0.7858], ["H", "2i", 0.4057, 1.0238, 0.2935], ["H", "2i", 0.4619, 0.5499, 0.3846], ["H", "2i", 0.4574, 0.2, 0.6102], ["Cl", "2i", 0.2354, 0.2591, 0.5018], ["Cl", "2i", 0.4255, 0.2597, 0.0727]], "relaxed_in": "r²SCAN+rVV10", "starting_structure": "a measured one from the Crystallography Open Database"}, "ground_state": {"method": "r²SCAN+rVV10", "program": "our DFT code", "energy_above_hull_meV_per_atom": 182, "magnetic_order": "none"}, "run_times": {"this_property": ["Our DFT code, r²SCAN+rVV10 single point with Bader charges (64 atoms, 64 k-points): 73 s on 16 vCPUs (Intel Xeon)."]}}